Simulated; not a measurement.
{"formula": "Ba12Rh2Au5", "space_group": "C2/m", "property": "electric field gradients and quadrupole couplings", "method": {"name": "r²SCAN", "program": "dft", "known_error": "These runs use's own PAW data, which differ from the ground state's."}, "notes": ["The gradients are for atoms at rest. Vzz is the tensor's principal value of largest size. A coupling is the size of eQVzz/h, for the isotope's tabulated quadrupole moment Q (Stone, IAEA, INDC(NDS)-0833, 2021). A site's number counts its element's sites in the structure's order.", "Spin–orbit coupling is left out, which can move the gradients at and beside Au. In our tests it moved some heavy elements' by next to nothing, and Bi's in Bi₂Se₃ by over half."], "caution": "Some of these results are doubtful; see the notes after them.", "structure": {"cell": {"a": 17.024, "b": 8.948, "c": 11.383, "beta": 107.77}, "sites": [["Ba", "4i", 0.0476, 0, 0.8378], ["Ba", "4i", 0.4719, 0, 0.1691], ["Ba", "8j", 0.1357, 0.2454, 0.5248], ["Ba", "8j", 0.1775, 0.2564, 0.142], ["Rh", "4g", 0, 0.2494, 0], ["Au", "2c", 0, 0, 0.5], ["Au", "4i", 0.2634, 0, 0.0257], ["Au", "4i", 0.2976, 0, 0.6285]], "relaxed_in": "r²SCAN", "starting_structure": "a calculated one from the Alexandria database"}, "values": {"sites": {"Ba1": {"Vzz_1e21_V_per_m2": -4.56, "asymmetry": 0.01, "isotope": "137Ba", "quadrupole_coupling_size_MHz": 26.0, "highest_NQR_line_MHz": 13.0}, "Ba2": {"Vzz_1e21_V_per_m2": -1.86, "asymmetry": 0.72, "isotope": "137Ba", "quadrupole_coupling_size_MHz": 10.6, "highest_NQR_line_MHz": 5.75}, "Ba3": {"Vzz_1e21_V_per_m2": -6.12, "asymmetry": 0.56, "isotope": "137Ba", "quadrupole_coupling_size_MHz": 34.9, "highest_NQR_line_MHz": 18.4}, "Ba4": {"Vzz_1e21_V_per_m2": 4.94, "asymmetry": 0.88, "isotope": "137Ba", "quadrupole_coupling_size_MHz": 28.2, "highest_NQR_line_MHz": 15.8}, "Rh": {"Vzz_1e21_V_per_m2": 3.27, "asymmetry": 0.14}, "Au1": {"Vzz_1e21_V_per_m2": -32.4, "asymmetry": 0.24, "Vzz_axis": "at 86° to its shortest bond (to Ba)", "isotope": "197Au", "quadrupole_coupling_size_MHz": 428, "highest_NQR_line_MHz": 216}, "Au2": {"Vzz_1e21_V_per_m2": -16.9, "asymmetry": 0.29, "Vzz_axis": "at 83° to its shortest bond (to Ba)", "isotope": "197Au", "quadrupole_coupling_size_MHz": 223, "highest_NQR_line_MHz": 113}, "Au3": {"Vzz_1e21_V_per_m2": -10.5, "asymmetry": 0.24, "Vzz_axis": "at 79° to its shortest bond (to Ba)", "isotope": "197Au", "quadrupole_coupling_size_MHz": 139, "highest_NQR_line_MHz": 69.9}}}, "ground_state": {"method": "r²SCAN", "program": "dft", "energy_above_hull_meV_per_atom": 47, "magnetic_order": "none"}, "notes_on_the_results": {"notes": ["By Löwdin's projections in the DFT code, Au1's d orbitals hold 9.68 electrons, and dxy + dx²−y² − (dxz + dyz)/2 − dz² is −0.04, with z along the axis of Vzz; Au2's d orbitals hold 9.73 electrons, and dxy + dx²−y² − (dxz + dyz)/2 − dz² is −0.03, with z along the axis of Vzz; Au3's d orbitals hold 9.70 electrons, and dxy + dx²−y² − (dxz + dyz)/2 − dz² is −0.02, with z along the axis of Vzz. These counts move charge from anions to cations, so they compare only between sites with like neighbours, and to about 0.03 electron. A positive imbalance makes Vzz more positive, but uneven p orbitals, which aren't counted, often outweigh it.", "The gradient at Au1, Au2 and Au3 is less sure than the known error says. Those of linear gold(I) were 11 to 38% too small, and those of square-planar gold(III) up to 1.9 mm/s off, most of all where the measured one is near zero.", "At Ba1, Ba2, Ba3, Ba4 and Rh, a coarser mesh of k-points may change the gradient by up to a quarter, or by 0.04 × 10²¹ V/m² where it is small.", "Where the asymmetry is near 1, Vzz's sign and axis say little."]}, "run_times": {"this_property": ["r²SCAN single point with electric field gradients (19 atoms, 245 k-points): 62 s on 16 vCPUs (Intel Xeon).", "r²SCAN single point with electric field gradients on a coarser k-mesh as a check (19 atoms, 120 k-points): 4.9 min on 4 vCPUs (Intel Xeon).", "r²SCAN single point (19 atoms, 120 k-points): 1.7 min on 16 vCPUs (Intel Xeon).", "Together these used 64 vCPU-minutes."]}}